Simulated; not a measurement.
{"molecule": "NbOCl2", "what": "How dichlorooxoniobium ionises, takes up an electron and breaks into ions, in the gas", "formula": "Cl2NbO", "about": "Each species is calculated as one molecule in vacuum, in its lowest form found. Molecules are chosen to fill series, and some have never been made.", "series": ["The ions of MOCl2, in the gas", "The ions of Nb(O)X2, in the gas", "The ions of NbOClₙ, in the gas", "Ions by the loss of O from MOCl2, in the gas", "Ions by the loss of O from Nb(O)X2, in the gas", "Ions by the loss of O from NbOClₙ, in the gas", "Ions by the loss of Cl from MOCl2, in the gas", "Ions by the loss of X from Nb(O)X2, in the gas", "Ions by the loss of Cl from NbOClₙ, in the gas"], "method": {"program": "PySCF 2.15.1, with density fitting. Our own code converges most of its orbitals, by direct minimisation, moves the atoms, and does some of its sums in a faster order.", "structures": "Relaxed in ωB97X-D3(BJ) and def2-TZVP (def2-SVP on C and H past 12 atoms), with core potentials beyond Kr, and with diffuse s and p functions for an anion. Differences of its forces gave the harmonic vibrations. Hirshfeld's charges and spins rest on spherical, spin-restricted Hartree–Fock atoms in their ground configurations, with fractional fillings.", "search": "A neutral's shapes, conformers and spins were searched with the learned potential OrbMol-v2, and then with DFT. Each ion was relaxed in its likely spins, first in def2-SVP, from the neutral's structure, from forms that the potential proposed and, with up to 8 atoms, from stretched and bent ones. It's the lowest form that any start reached, even if its bonds changed. Other isomers weren't searched for, and may lie lower.", "energies": "Differences of single points on those structures, with all electrons and scalar relativity (X2C), in x2c-TZVPPall with diffuse s, p and d functions (on H, x2c-TZVPall with a diffuse s). Each electronic state is the lowest found in ωB97X-D3(BJ), and the other methods start from it. Open shells are unrestricted, and so is a singlet where that was found to lower it. The main method is ωB97M-V, whose VV10 term is added after convergence, and B2GP-PLYP is a double hybrid. Each species has the spin that is lowest in ωB97M-V, unless all three other functionals put another lower. PBE0, and r²SCAN more so, tend to spread a hole or an extra electron too widely, which makes such ions too stable. An anion counts only if it holds its electron, in ωB97M-V and at its own structure, since the energy of one that doesn't depends on the basis.", "CCSD(T)": "On BHandHLYP's determinant of the same state, in x2c-QZVPPall with diffuse s to f functions (on H, x2c-TZVPPall with diffuse s and p). The empty orbitals are cut to the natural ones with fillings over about 10⁻⁴, and MP2 adds the rest. The valence is correlated, with the outer core of groups 1 to 12 and the filled d shell of groups 13 and 14. It isn't extrapolated to a complete basis.", "shared_terms": "Every method's value includes the same spin–orbit shift, from two-component X2C with Boettger's screening, in a split-valence basis, with 30% exact and 70% non-collinear Slater exchange, whose spin part is scaled where a transition metal's spin would otherwise change. In tests that scaling itself lowered a state by up to 0.14 eV (2% of an ionisation energy), and which states had it isn't recorded. The shift can also miss much of a degenerate level's lowering, which matters most in small radicals of heavy metals. Adiabatic values and thresholds are for 0 K, with the same unscaled zero-point energies. Vertical ones have none. An affinity is positive where the anion lies below the neutral.", "neutrals_whose_search_was_refined_in_PBE0-D3(BJ)_in_dft": ["NbOCl2", "NbCl2"]}, "checks_against_measurements": ["On 24 measured vertical ionisation energies of transition metals' compounds (d⁰ and d¹⁰ halides and oxides, metallocenes and two carbonyls), ωB97M-V is off by a mean of 0.22 eV (2.3%), which passes the limit of 5% that was set beforehand, as do its trends. It had no case like this one, so this counts as unchecked.", "On 23 measured adiabatic ionisation energies of transition metals' compounds (small oxides, carbonyls, Cp compounds and three monofluorides), ωB97M-V is off by a mean of 0.22 eV (2.9%), which passes the limit of 5% that was set beforehand, as do its trends. It had no case like this one, so this counts as unchecked.", "On 36 measured adiabatic electron affinities of transition metals' compounds (mostly oxides and carbonyls, with only two halides), ωB97M-V is off by a mean of 0.20 eV (9.8%), which passes the limit of 12% that was set beforehand, as do its trends. It had no case like this one, so this counts as unchecked.", "On 14 measured vertical detachment energies (two thirds of them of metal halides' closed-shell anions), ωB97M-V is off by a mean of 0.13 eV (2.7%), but that is too few to judge. It gave no value for 1 more. Its mean signed error is -2.0%, and its largest is 0.22 eV. Its differences between related molecules are 17% off, and 5 of the 5 that are clearly not zero have the right sign. The other methods' mean errors are PBE0-D3(BJ) 11.1% on 14, r²SCAN-D4 15.0% on 14, B2GP-PLYP-D3(BJ) 5.4% on 14, CCSD(T) 1.2% on 14.", "On 16 measured thresholds of dissociative ionisation (of halomethanes, three hydrides and three carbonyls), ωB97M-V is off by a mean of 0.25 eV (2.1%), which passes the limit of 3% that was set beforehand, as do its trends. It had no case like this one, so this counts as unchecked.", "Vertical affinities and the other thresholds have no check of their own."], "check_of_the_search": "120 of these molecules, of up to 25 atoms, were drawn at random and calculated again from other starts, with twice the search. Of 63 main-group ones, 59 kept their ionisation energies and adiabatic affinity within 0.05 eV (about 0.5% of an ionisation energy), and in 1 a value changed by over 0.2 eV or only one search found the ion. Of 57 with a transition metal, 54 kept their ionisation energies and adiabatic affinity within 0.05 eV (about 0.5% of an ionisation energy), and in none a value changed by over 0.2 eV or only one search found the ion.", "check_in_a_second_code": "Psi4 1.11 repeated ωB97M-V's single points for 56 small molecules drawn at random, from its own first guess and with no search for the electronic state. Of 99 adiabatic ionisation energies and affinities, 88 agree within 0.02 eV (about 0.2% of an ionisation energy, or 1% of an affinity), and 9 differ by over 0.1 eV. In 8 of those Psi4's total energies are the higher, as they would be if it stopped in a higher state. The median difference is 0.3 meV. ", "doubts": ["Some of these results are doubtful; see the notes after them."], "ionisation": {"vertical_ionisation_energy": {"eV": {"ωB97M-V": 9.09, "PBE0-D3(BJ)": 9.05, "r²SCAN-D4": 8.92, "B2GP-PLYP-D3(BJ)": 8.89, "CCSD(T)": 9.01}, "agreement": "They agree on its sign, and span 0.20 eV (2% of ωB97M-V's).", "of_which_eV": {"spin–orbit": 0.0}}, "adiabatic_ionisation_energy": {"eV": {"ωB97M-V": 8.73, "PBE0-D3(BJ)": 8.63, "r²SCAN-D4": 8.53, "B2GP-PLYP-D3(BJ)": 8.54, "CCSD(T)": 8.66}, "agreement": "They agree on its sign, and span 0.20 eV (2% of ωB97M-V's).", "of_which_eV": {"zero-point": 0.03, "spin–orbit": 0.0}}, "the_ion's_relaxation_from_the_neutral's_structure_in_ωB97M-V_eV": -0.39, "the_orbital_that_is_emptied_in_ωB97M-V": {"percent_on": {"Nb 4d": 70, "Nb 5s": 17, "Cl 3p": 5, "beyond the free atoms' filled and partly filled shells": 5}, "rms_radius_Å": 1.4, "without_that_electron_it_is_a": "singlet"}}, "attachment": {"vertical_electron_affinity": {"eV": {"ωB97M-V": 1.89, "PBE0-D3(BJ)": 1.79, "r²SCAN-D4": 1.74, "B2GP-PLYP-D3(BJ)": 1.72, "CCSD(T)": 1.82}, "agreement": "They agree on its sign, and span 0.17 eV (9% of ωB97M-V's).", "of_which_eV": {"spin–orbit": 0.01}}, "adiabatic_electron_affinity": {"eV": {"ωB97M-V": 2.16, "PBE0-D3(BJ)": 2.12, "r²SCAN-D4": 2.02, "B2GP-PLYP-D3(BJ)": 2.01, "CCSD(T)": 2.07}, "agreement": "They agree on its sign, and span 0.15 eV (7% of ωB97M-V's).", "of_which_eV": {"zero-point": 0.02, "spin–orbit": 0.0}}, "anion's_vertical_detachment_energy": {"eV": {"ωB97M-V": 2.44, "PBE0-D3(BJ)": 2.43, "r²SCAN-D4": 2.28, "B2GP-PLYP-D3(BJ)": 2.26, "CCSD(T)": 2.32}, "agreement": "They agree on its sign, and span 0.18 eV (7% of ωB97M-V's).", "of_which_eV": {"spin–orbit": 0.0}}, "the_ion's_relaxation_from_the_neutral's_structure_in_ωB97M-V_eV": -0.26, "the_extra_electron's_orbital_in_the_relaxed_anion_in_ωB97M-V": {"percent_on": {"Nb 4d": 82, "Cl 3p": 14, "beyond the free atoms' filled and partly filled shells": 4}, "rms_radius_Å": 1.5, "without_that_electron_it_is_a": "doublet"}}, "breaking": {"a_threshold_is": "The least energy that an electron has to bring, for two parts at rest in their lowest forms. An ion can appear later than that, since no barrier or rate of breaking is calculated, and attachment happens only at the molecule's resonances, which aren't calculated either. A negative threshold means that the step gives out energy. To break a bond into neutrals or an ion pair, an electron usually has to excite the molecule first, which can take several eV more than the energy given. Only the breaks that are listed were calculated, and another, such as one within a ligand or the loss of H2 or HX, may need less.", "breaks": [{"parts": [{"species": "NbCl2", "name": "niobium dichloride", "spins": {"NbCl2": "quartet", "NbCl2⁺": "triplet", "NbCl2⁻": "triplet"}, "in_ωB97M-V_eV": {"adiabatic ionisation energy": 8.03, "adiabatic electron affinity": 1.46}}, {"species": "O", "name": "oxygen atom", "spins": {"O": "triplet", "O⁺": "quartet", "O⁻": "doublet"}, "in_ωB97M-V_eV": {"adiabatic ionisation energy": 13.79, "adiabatic electron affinity": 1.47}}], "thresholds": [{"bond dissociation energy at 0 K": "NbOCl2 → NbCl2 + O", "eV": {"ωB97M-V": 7.22, "PBE0-D3(BJ)": 7.11, "r²SCAN-D4": 7.45, "B2GP-PLYP-D3(BJ)": 7.52, "CCSD(T)": 7.45}, "agreement": "They agree on its sign, and span 0.41 eV (6% of ωB97M-V's).", "of_which_eV": {"zero-point": -0.09, "spin–orbit": 0.0}}, {"dissociative ionisation": "e⁻ + NbOCl2 → NbCl2⁺ + O + 2 e⁻", "eV": {"ωB97M-V": 15.24, "PBE0-D3(BJ)": 15.16, "r²SCAN-D4": 15.45, "B2GP-PLYP-D3(BJ)": 15.55, "CCSD(T)": 15.58}, "agreement": "They agree on its sign, and span 0.42 eV (3% of ωB97M-V's).", "of_which_eV": {"zero-point": -0.07, "spin–orbit": 0.0}, "dissociation_energy_of_NbOCl2⁺_into_these_in_ωB97M-V_eV": 6.51}, {"dissociative ionisation": "e⁻ + NbOCl2 → NbCl2 + O⁺ + 2 e⁻", "eV": {"ωB97M-V": 21.0, "PBE0-D3(BJ)": 20.94, "r²SCAN-D4": 21.14, "B2GP-PLYP-D3(BJ)": 21.16, "CCSD(T)": 20.96}, "agreement": "They agree on its sign, and span 0.22 eV (1% of ωB97M-V's).", "of_which_eV": {"zero-point": -0.09, "spin–orbit": 0.0}, "dissociation_energy_of_NbOCl2⁺_into_these_in_ωB97M-V_eV": 12.27}, {"dissociative attachment": "e⁻ + NbOCl2 → NbCl2⁻ + O", "eV": {"ωB97M-V": 5.75, "PBE0-D3(BJ)": 6.03, "r²SCAN-D4": 6.52, "B2GP-PLYP-D3(BJ)": 6.21, "CCSD(T)": 6.08}, "agreement": "They agree on its sign, and span 0.77 eV (13% of ωB97M-V's).", "of_which_eV": {"zero-point": -0.09, "spin–orbit": -0.02}, "dissociation_energy_of_NbOCl2⁻_into_these_in_ωB97M-V_eV": 7.91}, {"dissociative attachment": "e⁻ + NbOCl2 → NbCl2 + O⁻", "eV": {"ωB97M-V": 5.75, "PBE0-D3(BJ)": 5.75, "r²SCAN-D4": 5.96, "B2GP-PLYP-D3(BJ)": 6.14, "CCSD(T)": 6.06}, "agreement": "They agree on its sign, and span 0.39 eV (7% of ωB97M-V's).", "of_which_eV": {"zero-point": -0.09, "spin–orbit": 0.0}, "dissociation_energy_of_NbOCl2⁻_into_these_in_ωB97M-V_eV": 7.91}, {"ion pair": "e⁻ + NbOCl2 → NbCl2⁺ + O⁻ + e⁻", "eV": {"ωB97M-V": 13.77, "PBE0-D3(BJ)": 13.79, "r²SCAN-D4": 13.96, "B2GP-PLYP-D3(BJ)": 14.17, "CCSD(T)": 14.19}, "agreement": "They agree on its sign, and span 0.42 eV (3% of ωB97M-V's).", "of_which_eV": {"zero-point": -0.07, "spin–orbit": 0.0}}]}, {"parts": [{"species": "NbOCl", "name": "chlorooxoniobium", "spins": {"NbOCl": "triplet", "NbOCl⁺": "doublet", "NbOCl⁻": "quartet"}, "in_ωB97M-V_eV": {"adiabatic ionisation energy": 7.9, "adiabatic electron affinity": 1.63}}, {"species": "Cl", "name": "chlorine atom", "spins": {"Cl": "doublet", "Cl⁺": "triplet", "Cl⁻": "singlet"}, "in_ωB97M-V_eV": {"adiabatic ionisation energy": 12.99, "adiabatic electron affinity": 3.59}}], "thresholds": [{"bond dissociation energy at 0 K": "NbOCl2 → NbOCl + Cl", "eV": {"ωB97M-V": 4.81, "PBE0-D3(BJ)": 4.78, "r²SCAN-D4": 4.9, "B2GP-PLYP-D3(BJ)": 4.9, "CCSD(T)": 4.91}, "agreement": "They agree on its sign, and span 0.13 eV (3% of ωB97M-V's).", "of_which_eV": {"zero-point": -0.04, "spin–orbit": -0.04}}, {"dissociative ionisation": "e⁻ + NbOCl2 → NbOCl⁺ + Cl + 2 e⁻", "eV": {"ωB97M-V": 12.71, "PBE0-D3(BJ)": 12.71, "r²SCAN-D4": 12.79, "B2GP-PLYP-D3(BJ)": 12.69, "CCSD(T)": 12.74}, "agreement": "They agree on its sign, and span 0.10 eV (1% of ωB97M-V's).", "of_which_eV": {"zero-point": -0.03, "spin–orbit": -0.04}, "dissociation_energy_of_NbOCl2⁺_into_these_in_ωB97M-V_eV": 3.98}, {"dissociative ionisation": "e⁻ + NbOCl2 → NbOCl + Cl⁺ + 2 e⁻", "eV": {"ωB97M-V": 17.8, "PBE0-D3(BJ)": 17.75, "r²SCAN-D4": 17.93, "B2GP-PLYP-D3(BJ)": 17.79, "CCSD(T)": 17.81}, "agreement": "They agree on its sign, and span 0.18 eV (1% of ωB97M-V's).", "of_which_eV": {"zero-point": -0.04, "spin–orbit": -0.01}, "dissociation_energy_of_NbOCl2⁺_into_these_in_ωB97M-V_eV": 9.07}, {"dissociative attachment": "e⁻ + NbOCl2 → NbOCl⁻ + Cl", "eV": {"ωB97M-V": 3.18, "PBE0-D3(BJ)": 3.11, "r²SCAN-D4": 3.25, "B2GP-PLYP-D3(BJ)": 3.32, "CCSD(T)": 3.19}, "agreement": "They agree on its sign, and span 0.21 eV (7% of ωB97M-V's).", "of_which_eV": {"zero-point": -0.05, "spin–orbit": -0.04}, "dissociation_energy_of_NbOCl2⁻_into_these_in_ωB97M-V_eV": 5.35}, {"dissociative attachment": "e⁻ + NbOCl2 → NbOCl + Cl⁻", "eV": {"ωB97M-V": 1.23, "PBE0-D3(BJ)": 1.26, "r²SCAN-D4": 1.33, "B2GP-PLYP-D3(BJ)": 1.39, "CCSD(T)": 1.38}, "agreement": "They agree on its sign, and span 0.16 eV (13% of ωB97M-V's).", "of_which_eV": {"zero-point": -0.04, "spin–orbit": 0.0}, "dissociation_energy_of_NbOCl2⁻_into_these_in_ωB97M-V_eV": 3.39}, {"ion pair": "e⁻ + NbOCl2 → NbOCl⁺ + Cl⁻ + e⁻", "eV": {"ωB97M-V": 9.12, "PBE0-D3(BJ)": 9.19, "r²SCAN-D4": 9.22, "B2GP-PLYP-D3(BJ)": 9.18, "CCSD(T)": 9.21}, "agreement": "They agree on its sign, and span 0.10 eV (1% of ωB97M-V's).", "of_which_eV": {"zero-point": -0.03, "spin–orbit": 0.0}}]}], "notes": ["In ωB97M-V the lowest dissociative ionisation here is e⁻ + NbOCl2 → NbOCl⁺ + Cl + 2 e⁻, at 12.71 eV. It's the lowest in the other methods too.", "In ωB97M-V the lowest dissociative attachment here is e⁻ + NbOCl2 → NbOCl + Cl⁻, at 1.23 eV. It's the lowest in the other methods too."]}, "structures": [{"species": "NbOCl2", "spin": "doublet", "⟨S²⟩_in_ωB97M-V": 0.75, "in_ωB97X-D3(BJ)": {"parts": [{"part": "Nb", "count": 1, "Hirshfeld_charge_e": 0.79, "Hirshfeld_spin": 0.97}, {"part": "O", "count": 1, "distances_Å": {"Nb–O": 1.674}, "Hirshfeld_charge_e": -0.37, "Hirshfeld_spin": -0.01}, {"part": "Cl", "count": 2, "distances_Å": {"Nb–Cl": 2.298}, "Hirshfeld_charge_e": -0.21, "Hirshfeld_spin": 0.02}], "angles_degrees": {"Cl–Nb–Cl": [129], "Cl–Nb–O": [116]}, "zero_point_energy_eV": 0.141, "harmonic_wavenumbers_cm⁻¹": "27 101 215 388 463 1074", "atoms_Å": "Nb 0.000 0.000 0.000; O 0.386 -1.628 0.068; Cl -2.111 0.488 -0.765; Cl 1.674 1.448 0.617"}}, {"species": "NbOCl2⁺", "spin": "singlet", "spins_relaxed": ["singlet", "triplet"], "starts_relaxed": {"by the learned potential": 24, "by DFT": 9}, "in_ωB97X-D3(BJ)": {"parts": [{"part": "Nb", "count": 1, "Hirshfeld_charge_e": 1.22}, {"part": "O", "count": 1, "distances_Å": {"Nb–O": 1.645}, "Hirshfeld_charge_e": -0.23}, {"part": "Cl", "count": 2, "distances_Å": {"Nb–Cl": 2.207}, "Hirshfeld_charge_e": 0.01}], "angles_degrees": {"Cl–Nb–Cl": [110], "Cl–Nb–O": [107]}, "zero_point_energy_eV": 0.167, "harmonic_wavenumbers_cm⁻¹": "114 194 247 486 515 1134", "atoms_Å": "Nb 0.000 0.000 0.000; O 0.629 -1.219 -0.908; Cl -1.773 0.747 -1.082; Cl 1.545 1.572 0.112"}}, {"species": "NbOCl2⁻", "spin": "triplet", "⟨S²⟩_in_ωB97M-V": 2.01, "spins_relaxed": ["singlet", "triplet"], "electronic_energies_of_other_low_spins_over_this_one_eV": {"singlet": {"ωB97M-V": 0.12, "PBE0-D3(BJ)": 0.19, "r²SCAN-D4": 0.09, "B2GP-PLYP-D3(BJ)": 0.13, "note": "This is a mixture of spins (⟨S²⟩ is 0.61 in ωB97M-V), so the pure singlet's gap may differ much."}}, "starts_relaxed": {"by the learned potential": 40, "by DFT": 16}, "in_ωB97X-D3(BJ)": {"parts": [{"part": "Nb", "count": 1, "Hirshfeld_charge_e": 0.36, "Hirshfeld_spin": 1.87}, {"part": "O", "count": 1, "distances_Å": {"Nb–O": 1.713}, "Hirshfeld_charge_e": -0.52, "Hirshfeld_spin": -0.02}, {"part": "Cl", "count": 2, "distances_Å": {"Nb–Cl": 2.429}, "Hirshfeld_charge_e": -0.42, "Hirshfeld_spin": 0.07}], "angles_degrees": {"Cl–Nb–Cl": [120], "Cl–Nb–O": [120]}, "zero_point_energy_eV": 0.124, "harmonic_wavenumbers_cm⁻¹": "88 105 168 308 350 983", "atoms_Å": "Nb 0.000 0.000 0.000; O 0.399 -1.664 0.090; Cl -2.198 0.683 -0.776; Cl 1.632 1.679 0.647"}}], "notes_on_the_results": {"doubts": ["ωB97M-V is 0.42 eV from CCSD(T) for e⁻ + NbOCl2 → NbCl2⁺ + O⁻ + e⁻, so the main value is unsure.", "CCSD(T) is unsure, since its triples move it by 0.72 eV for e⁻ + NbOCl2 → NbCl2 + O⁺ + 2 e⁻ (and over 0.6 eV for 1 more threshold).", "The singlet of NbOCl2⁻ lies too close to its triplet to be sure of its spin.", "The methods disagree on the spin of NbCl2⁻: the quintet is lower in PBE0-D3(BJ) and r²SCAN-D4, by up to 0.48 eV. The relaxed NbCl2⁻ is taken as the triplet in every method.", "The methods disagree on the spin of NbCl2⁻: the singlet is lower in r²SCAN-D4, by up to 0.03 eV. The relaxed NbCl2⁻ is taken as the triplet in every method.", "In ωB97M-V, NbOCl2⁻ at the neutral's structure is a mixture of spins (⟨S²⟩ is 0.35, against 0.00 for a pure singlet), and no energy is corrected for that."]}, "run_times": ["ωB97X-D3(BJ) relaxations of a neutral species, with its vibrations, and its single points in four functionals and with spin–orbit coupling, and its ions at that structure, its Hartree–Fock orbitals and its dipole in small fields, in PySCF, 5 runs (1 to 4 atoms): 20 to 600 s each on 4 vCPUs (AMD EPYC, Intel Xeon).", "CCSD(T) in a quadruple-zeta basis, in PySCF, 6 runs (4 atoms): 91 to 876 s each on 16 vCPUs (AMD EPYC, Intel Xeon).", "search over the ions' shapes, conformers and spins, with the learned potential OrbMol-v2, 3 runs (3 to 4 atoms): 19 to 23 s each on 4 vCPUs (AMD EPYC, Intel Xeon).", "ωB97X-D3(BJ) relaxations of a cation, with its vibrations, and its single points in four functionals and with spin–orbit coupling, in PySCF, 5 runs (1 to 4 atoms): 7 to 386 s each on 4 vCPUs (AMD EPYC).", "ωB97X-D3(BJ) relaxations of an anion, with its vibrations, and its single points in four functionals and with spin–orbit coupling, in PySCF, 5 runs (1 to 4 atoms): 10 to 1,264 s each on 4 vCPUs (AMD EPYC).", "CCSD(T) in a quadruple-zeta basis, in PySCF, 9 runs (3 atoms): 112 to 454 s each on 8 vCPUs (AMD EPYC, Intel Xeon).", "CCSD(T) in a quadruple-zeta basis, in PySCF, 6 runs (1 atoms): 5 to 10 s each on 4 vCPUs (AMD EPYC).", "search over shapes, conformers and spins, with the learned potential OrbMol-v2 (3 atoms): 10 s on 4 vCPUs (AMD EPYC).", "a repeat of two charges' ωB97M-V single points, for the orbital between them, in PySCF (4 atoms): 75 s on 4 vCPUs (AMD EPYC)."]}